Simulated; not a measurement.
{"formula": "CuAuIn2S4", "space_group": "Fmm2", "property": "refractive index and optical absorption", "method": {"name": "r²SCAN by independent particles, moved to HSE06's gap, without excitons, local fields, phonons or spin–orbit coupling", "program": "dft", "known_error": "In our tests on 54 crystals with direct gaps over 1.2 eV, it missed the refractive index measured below the gap by 3% on average, while Abbe numbers were about a quarter too high, and absorption near the edge was often only half the measured."}, "notes": ["If p, d or f levels of Au form a band edge, spin–orbit coupling mixes them, which can brighten a weak or forbidden transition, though not one that parity forbids, and can shrink the spread between polarisations.", "The onsets share the error of HSE06's gap. In our tests on 80 compounds of Cu or Ag, HSE06 missed the measured gap by 0.35 eV on average, and was usually too narrow.", "The remaining notes are on the crystal's structure and ground state.", "r²SCAN puts Cu's and Ag's filled d levels too high, so such a compound's gap is typically 0.6 to 1.1 eV too narrow, and can close."], "caution": "Some of these results are doubtful; see the notes after them.", "values": {"refractive_index_at_long_wavelengths": 2.62, "electronic_permittivity": 6.88, "refractive_index_at_589_nm": 2.96, "refractive_index_at_589_nm_by_polarisation": {"along a": 3.09, "along b": 2.7, "along c": 3.07}, "birefringence_at_long_wavelengths": 0.224, "birefringence_at_589_nm": 0.388, "abbe_number": null, "onset_of_direct_absorption_at_1_per_μm_eV": 1.87, "onset_above_band_gap_eV": 0.12, "onset_of_direct_absorption_at_10_per_μm_eV": 2.67, "direct_absorption_at_589_nm_per_μm": 4.3, "efficiency_of_an_ideal_solar_cell_0.5_μm_thick_by_direct_absorption_percent": 24.7}, "structure": {"cell": {"a": 7.994, "b": 7.987, "c": 11.441}, "sites": [["Cu", "4a", 0, 0, 0], ["Au", "4a", 0, 0, 0.4008], ["In", "8b", 0.25, 0.25, 0.2263], ["S", "8c", 0, 0.2469, 0.0972], ["S", "8d", 0.2151, 0, 0.8612]], "relaxed_in": "r²SCAN", "starting_structure": "a calculated one from the Alexandria database"}, "ground_state": {"method": "r²SCAN", "program": "dft", "energy_above_hull_meV_per_atom": 51, "magnetic_order": "none"}, "notes_on_the_results": {"notes": ["Every transition is moved up by 0.79 eV, which makes the least direct gap 1.75 eV, as in HSE06. That is also its band gap.", "The transition across r²SCAN's least direct gap, at Γ, is weak: its Kane energy 2|p|²/m is 0.56 eV, as a mean over polarisations (0.00 along a, 1.7 along b and 0.00 along c). The first transition at that point whose mean Kane energy is 1 eV or more lies 0.15 eV higher.", "Some polarisation reaches 1 per μm at 1.78 eV, and at 1.93 eV all of them do, a spread of 0.15 eV. By axis, it is first reached at 1.93 eV along a, 1.78 eV along b and 1.87 eV along c.", "Up to 9 eV, the mean ε₂, smoothed, has peaks of 4.3 at 3.1 eV, 7.8 at 5.1 eV and 8.5 at 6.9 eV.", "Light of 589 nm lies above the direct gap, so the index there is the real part of a complex one, which we haven't tested and which can change fast with the wavelength. The mean index rises by 0.0437 from 656 to 486 nm, for an Abbe number of 44.8, which doesn't count, since the crystal absorbs at or near those wavelengths.", "Sunlight (AM1.5G) offers 20.9 mA/cm² above the band gap of 1.75 eV, of which a film 500 nm thick on a mirror, with no reflection at its front, absorbs 18.5. With only the radiative loss of a perfect absorber with that gap, a film's efficiency would be 24.7%."]}, "run_times": {"this_property": ["HSE06 single point with band energies (8 atoms, 75 k-points, bands at 4 k-points): 28 s on 16 vCPUs (AMD EPYC).", "r²SCAN single point with independent-particle optics, 2 runs (8 atoms, 180 k-points): 27 s (1 k-point for the optics, 13 empty bands) and 3.5 min (35 empty bands) on 4 vCPUs (AMD EPYC).", "Together these used 23 vCPU-minutes."]}}